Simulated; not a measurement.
{"formula": "Na2CuP2O7", "space_group": "C2/c", "property": "surface energy and band edges", "of": {"face": "(0 0 1)", "termination": "half a plane of CuO2, with O at 0.79 Å beneath it as cut"}, "method": {"name": "r²SCAN on a slab, with HSE06 for the band edges that are marked so", "program": "dft", "known_error": "Magnets with a gap are untested, and on ten faces of other crystals ionisation energies were on average 0.8 eV too low in r²SCAN and 0.4 eV off in HSE06, and up to 1.7 and 1.1 too low."}, "notes": ["The slab was started in the crystal's magnetic order, and no other was tried at the face.", "The band edges are the crystal's own, and leave out the face's states in the gap.", "The moments are sizes, for each element's outermost atoms, however deep those lie. Each is within a sphere whose radius is about 0.4 of its atom's shortest bond, so a change in that bond at the face changes the value by that alone.", "The cut leaves half of one plane on each side, and a face that ends in a whole plane can have very different values.", "The slab's atoms weren't shaken in DFT, so any distortion that orders the orbitals at the face may have been missed. In our tests with a U on six faces whose ions have a choice of orbitals, shaking lowered two surface energies, by 12 and 23%.", "The slab is bare and stoichiometric. A learned potential (PET-OMat) chose its cut and starting positions, from which r²SCAN relaxed it, with its middle held. A reconstruction may have been missed.", "The remaining notes are on the crystal's structure and ground state.", "r²SCAN can choose the wrong magnetic order, or give one to a crystal that really has none."], "caution": "Some of these results are doubtful; see the notes after them.", "values": {"surface_energy_J_per_m2": 0.61, "ionisation_energy_eV": 6.48, "electron_affinity_eV": 4.49, "ionisation_energy_hse06_eV": 7.7, "electron_affinity_hse06_eV": 3.39, "gap_at_face_eV": 1.0, "filled_surface_states_above_valence_top_eV": 0.3, "empty_surface_states_below_conduction_bottom_eV": 0.69, "tensile_surface_stress_averaged_over_directions_N_per_m": 0.5, "outer_atoms_move_out_from_slab_middle_A": {"Cu": -1.62, "O": {"least": -0.7, "greatest": -0.39}}, "moment_within_spheres_of_topmost_atoms_μB": {"Cu": 0.65}, "their_moment_within_spheres_in_the_crystal_μB": {"Cu": 0.7}}, "structure": {"cell": {"a": 14.594, "b": 5.749, "c": 7.984, "beta": 114.61}, "sites": [["Na", "8f", 0.2289, 0.1397, 0.2984], ["Cu", "4a", 0, 0, 0], ["P", "8f", 0.1052, 0.342, 0.8443], ["O", "4e", 0, 0.5179, 0.25], ["O", "8f", 0.1015, 0.2159, 0.0101], ["O", "8f", 0.1086, 0.1687, 0.6996], ["O", "8f", 0.1892, 0.4848, 0.3985]], "relaxed_in": "r²SCAN", "starting_structure": "a measured one from the Crystallography Open Database", "slab": {"atoms": 144, "thickness_A": 21.8, "surface_cell": {"a": 7.84, "b": 11.3, "gamma": 108.7}}}, "ground_state": {"method": "r²SCAN", "program": "dft", "energy_above_hull_meV_per_atom": 0, "magnetic_order": "antiferromagnetic"}, "notes_on_the_results": {"notes": ["Relaxing moves Na atoms by up to 2.9 Å, so the values are of a face that has rearranged, and may no longer end as it was cut.", "The cut breaks 9.5 Na–O (2.32 Å) and 4.8 Cu–O (1.91 to 1.97 Å) bonds per nm², for the two new faces together.", "The remaining notes are on the crystal's structure and ground state.", "Without a U, the gap in r²SCAN of a compound with moments on an open d shell can be several times too narrow."]}, "run_times": {"this_property": ["The learned potential PET-OMat, first guess at the structure, which DFT may not use (24 atoms): 8 s on 4 vCPUs (AMD EPYC).", "The learned potential PET-OMat, screening and relaxations of candidate slabs, 3 runs (at most 96 atoms): from 3.0 min (1 face) to 20 min (15 faces) on 16 vCPUs, summing to 26 min.", "r²SCAN relaxation in a fixed cell, 5 runs (spin-polarised, cell with vacuum): from 72 s (72 atoms, 9 k-points, 7 steps) to 5.8 min (96 atoms, 6 k-points, 27 steps) on 16 vCPUs, summing to 12 min.", "r²SCAN single point, 10 runs (spin-polarised): from 8 s (24 atoms, 45 k-points) to 2.9 min (144 atoms, 12 k-points, cell with vacuum) on 16 vCPUs (AMD EPYC), summing to 7.8 min.", "r²SCAN single point with band energies, 3 runs (spin-polarised): from 9 s (24 atoms, 30 k-points, bands at 1 k-point) to 3.4 min (144 atoms, 12 k-points, bands at 17 k-points, cell with vacuum) on 16 vCPUs, summing to 5.1 min.", "HSE06 single point with band energies (24 atoms, 30 k-points, bands at 4 k-points, spin-polarised): 62 s on 16 vCPUs (AMD EPYC).", "HSE06 single point, 2 runs (6 k-points, spin-polarised, cell with vacuum): 2.3 min (48 atoms) and 12 min (96 atoms) on 16 vCPUs.", "Together these used 18 vCPU-hours.", "These runs were for 3 cuts of its faces together."]}}